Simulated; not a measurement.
{"formula": "CeZnB5O10", "space_group": "P2_1/c", "property": "electric field gradients and quadrupole couplings", "method": {"name": "r²SCAN+U (U = 1 eV on Ce)", "program": "dft", "known_error": "In our tests on 74 crystals, none a known magnet or with a U, 83 quadrupole couplings lay typically 10% from the measured ones, but small ones can be far off, and in four salts with nearly degenerate d orbitals Fe's Mössbauer splittings were mostly 1.6 to 3 times too large."}, "notes": ["The gradients are for atoms at rest. Vzz is the tensor's principal value of largest size. A coupling is the size of eQVzz/h, for the isotope's tabulated quadrupole moment Q (Stone, IAEA, INDC(NDS)-0833, 2021). A site's number counts its element's sites in the structure's order.", "Spin–orbit coupling is left out, which can move the gradients at and beside Ce. In our tests it moved some heavy elements' by next to nothing, and Bi's in Bi₂Se₃ by over half.", "The gradients are those of the magnetic state, whose order, uneven filling of the orbitals or slight distortion can give a site a gradient or an asymmetry that the structure's symmetry forbids. Where it makes a site's atoms differ, the largest is given. An NQR line leaves out the hyperfine field of that order, which would split it.", "The remaining notes are on the crystal's structure and ground state.", "In our tests on UO₂, CeO₂ and CeF₃, the gap in r²SCAN+U was about 1 to 3 eV too narrow (against the measured gaps in Chen and Kaltsoyannis, J. Phys. Chem. C 126, 11426, 2022; Lukens et al., Chemical Science, 2023; and Itoh et al., Journal of Luminescence, 2009).", "r²SCAN+U can choose the wrong magnetic order, or give one to a crystal that really has none."], "caution": "Some of these results are doubtful; see the notes after them.", "structure": {"cell": {"a": 8.764, "b": 7.61, "c": 12.615, "beta": 131.31}, "sites": [["Ce", "4e", 0.0538, 0.1847, 0.2371], ["Zn", "4e", 0.4872, 0.5874, 0.8779], ["B", "4e", 0.095, 0.6728, 0.6097], ["B", "4e", 0.156, 0.5961, 0.0049], ["B", "4e", 0.2694, 0.0337, 0.0522], ["B", "4e", 0.3543, 0.5821, 0.2661], ["B", "4e", 0.4876, 0.1852, 0.9155], ["O", "4e", 0.0292, 0.7219, 0.9895], ["O", "4e", 0.0851, 0.1073, 0.9151], ["O", "4e", 0.118, 0.5411, 0.8882], ["O", "4e", 0.2125, 0.718, 0.2387], ["O", "4e", 0.23, 0.5237, 0.6443], ["O", "4e", 0.3188, 0.6258, 0.5089], ["O", "4e", 0.3203, 0.5374, 0.1365], ["O", "4e", 0.3259, 0.0818, 0.8122], ["O", "4e", 0.4365, 0.1529, 0.4324], ["O", "4e", 0.4413, 0.1536, 0.1281]], "relaxed_in": "r²SCAN+U (U = 1 eV on Ce)", "starting_structure": "a measured one from the Crystallography Open Database"}, "values": {"sites": {"Ce": {"Vzz_1e21_V_per_m2": null}, "Zn": {"Vzz_1e21_V_per_m2": 5.68, "asymmetry": 0.32, "isotope": "67Zn", "quadrupole_coupling_size_MHz": 16.8, "highest_NQR_line_MHz": 4.93}, "B1": {"Vzz_1e21_V_per_m2": 0.2, "asymmetry": 0.47, "Vzz_axis": "at 40° to its shortest bond (to O)", "isotope": "11B", "quadrupole_coupling_size_MHz": 0.196, "highest_NQR_line_MHz": 0.101}, "B2": {"Vzz_1e21_V_per_m2": 2.55, "asymmetry": 0.3, "Vzz_axis": "at 88° to its shortest bond (to O)", "isotope": "11B", "quadrupole_coupling_size_MHz": 2.5, "highest_NQR_line_MHz": 1.27}, "B3": {"Vzz_1e21_V_per_m2": -0.37, "asymmetry": 0.77, "Vzz_axis": "at 23° to its shortest bond (to O)", "isotope": "11B", "quadrupole_coupling_size_MHz": 0.365, "highest_NQR_line_MHz": 0.199}, "B4": {"Vzz_1e21_V_per_m2": 0.37, "asymmetry": 0.45, "Vzz_axis": "at 83° to its shortest bond (to O)", "isotope": "11B", "quadrupole_coupling_size_MHz": 0.359, "highest_NQR_line_MHz": 0.185}, "B5": {"Vzz_1e21_V_per_m2": 2.61, "asymmetry": 0.17, "Vzz_axis": "at 90° to its shortest bond (to O)", "isotope": "11B", "quadrupole_coupling_size_MHz": 2.56, "highest_NQR_line_MHz": 1.29}, "O1": {"Vzz_1e21_V_per_m2": 8.3, "asymmetry": 0.24, "isotope": "17O", "quadrupole_coupling_size_MHz": 5.14, "highest_NQR_line_MHz": 1.52}, "O2": {"Vzz_1e21_V_per_m2": 8.43, "asymmetry": 0.62, "isotope": "17O", "quadrupole_coupling_size_MHz": 5.22, "highest_NQR_line_MHz": 1.47}, "O3": {"Vzz_1e21_V_per_m2": 5.1, "asymmetry": 0.89, "isotope": "17O", "quadrupole_coupling_size_MHz": 3.16, "highest_NQR_line_MHz": 0.851}, "O4": {"Vzz_1e21_V_per_m2": 8.21, "asymmetry": 0.63, "isotope": "17O", "quadrupole_coupling_size_MHz": 5.08, "highest_NQR_line_MHz": 1.43}, "O5": {"Vzz_1e21_V_per_m2": -8.0, "asymmetry": 0.99, "isotope": "17O", "quadrupole_coupling_size_MHz": 4.95, "highest_NQR_line_MHz": 1.31}, "O6": {"Vzz_1e21_V_per_m2": 8.32, "asymmetry": 0.45, "isotope": "17O", "quadrupole_coupling_size_MHz": 5.15, "highest_NQR_line_MHz": 1.49}, "O7": {"Vzz_1e21_V_per_m2": -7.71, "asymmetry": 0.82, "isotope": "17O", "quadrupole_coupling_size_MHz": 4.77, "highest_NQR_line_MHz": 1.3}, "O8": {"Vzz_1e21_V_per_m2": 7.76, "asymmetry": 0.39, "isotope": "17O", "quadrupole_coupling_size_MHz": 4.81, "highest_NQR_line_MHz": 1.4}, "O9": {"Vzz_1e21_V_per_m2": -6.61, "asymmetry": 0.55, "isotope": "17O", "quadrupole_coupling_size_MHz": 4.09, "highest_NQR_line_MHz": 1.17}, "O10": {"Vzz_1e21_V_per_m2": -10.2, "asymmetry": 0.6, "isotope": "17O", "quadrupole_coupling_size_MHz": 6.33, "highest_NQR_line_MHz": 1.79}}}, "ground_state": {"method": "r²SCAN+U", "program": "dft", "energy_above_hull_meV_per_atom": 0, "magnetic_order": "ferromagnetic", "kind_of_order_is_decided_in_this_method": false}, "notes_on_the_results": {"notes": ["In 10²¹ V/m², Vzz comes out as −16.9 (asymmetry 0.30) at Ce. That isn't given as a value, since the f shell may be partly filled, and this calculation can't be relied on for which of its orbitals are filled.", "By Löwdin's projections, B2's p orbital along the axis of Vzz holds 0.53 electrons, and the two across it 0.63 each on average; B3's p orbital along the axis of Vzz holds 0.59 electrons, and the two across it 0.58 each on average; B5's p orbital along the axis of Vzz holds 0.52 electrons, and the two across it 0.63 each on average. These counts move charge from anions to cations, so they compare only between sites with like neighbours, and to about 0.03 electron. In our tests an imbalance of under 0.2 electron followed the gradient poorly.", "Where the asymmetry is near 1, Vzz's sign and axis say little.", "The remaining notes are on the crystal's structure and ground state.", "The magnetic order is undecided, since the lowest states are too close to rank with confidence.", "The electrons with a U may settle in several states, and this is the lowest that a search found in this cell."]}, "run_times": {"this_property": ["r²SCAN+U single point with electric field gradients (68 atoms, 75 k-points, spin-polarised): 2.9 min on 16 vCPUs (AMD EPYC).", "r²SCAN+U single point (68 atoms, 75 k-points, spin-polarised): 4.2 min on 16 vCPUs (AMD EPYC).", "Together these used 1.9 vCPU-hours."]}}